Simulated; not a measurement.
{"material": "amorphous SiO₂/largely crystalline HfO₂ with an oxide layer of 50% B and 50% Y", "family": "dipole layers between amorphous silica and largely crystalline hafnia", "design": {"dopant": "B", "codopant": "Y", "share": 50}, "added_cations_1e14_per_cm2": {"B": 3.63, "Y": 3.63}, "method": "Learned potentials made this structure. NEP89 quenched the two films, and PET-MAD relaxed them, and then, with every mass set to 25 u, melted the middle of the stack at 5000 K, held it at 3200 K for 4.5 ps, cooled it to 1400 K in 9 ps and then to 100 K, and relaxed it. r²SCAN at 500 eV (PAW, Γ point, dipole correction) then relaxed it for up to 12 steps, towards 0.12 eV/Å. Atoms tagged 0 stayed where the potentials put them, and those tagged 2 moved as one body. The undoped stacks' and crystalline oxides' values were calculated beforehand in the DFT code, with the same PAW files. A threshold shift is the vacuum step of a blank, which is the same stack with a layer of HfO₂, less this stack's.", "check_against_measurements": "This method missed its check: for six elements, differences between mean shifts were 0.32 V off, where 0.25 was allowed and predicting no change gives 0.44. That supports a large change's direction, and not its size. The other quantities are unchecked. No measured shift was compared for B. Measured with Y alone, in other stacks: −0.14 V for 0.1 nm of its oxide, and −0.22 V for 0.7 nm (Zheng et al., IEEE Transactions on Electron Devices, 2022).", "limits": "There is no silicon channel, gate metal or fixed charge, and the layer was put at the interface by hand. The potentials have no explicit long-range electrostatics. PET-MAD's energies favour large dipoles more than r²SCAN's do, so it probably exaggerates differences between layers. The slab's free faces can set its gap. The melt's height is fixed by an assumed volume for each oxide, which the added thickness mostly repeats.", "note": "This is one small glass. Its step scatters from glass to glass by 0.6 to 1.2 V, depending on the layer, so only the mean of many is a prediction. A state's shares are as the DFT code divides it among the atoms, and another division would give other shares.", "zero_of_the_shifts": "The blank only adds HfO₂ to HfO₂, which should shift nothing, yet its vacuum step lies 0.26 ± 0.05 V from that of the stack with no layer, for an unknown cause. So the zero of these shifts is unsure by about that much, and those from the blank were mostly more negative than the measured ones. This layer's mean shift is negative from the blank and positive from the stack with no layer, so the calculation doesn't show which way it moves a threshold.", "threshold_shift_of_all_cells_V": {"mean": -0.194, "standard_error": 0.08, "cells": 128, "mean_from_the_stack_with_no_layer": 0.071}, "r2SCAN": {"vacuum_step_hafnia_less_silica_eV": -1.427, "slab_gap_eV": 4.294, "highest_filled_state_shares": {"Si": 0.01, "O": 0.94, "Hf": 0.01, "B": 0.02, "Y": 0.02}, "lowest_empty_state_shares": {"Si": 0.0, "O": 0.39, "Hf": 0.61, "B": 0.0, "Y": 0.0}, "threshold_shift_V": -0.665, "largest_force_left_eV_per_angstrom": 0.083, "dopants": {"B": {"effective_coordination_number": 2.95, "oxygen_bond_angstrom": 1.371, "share_of_its_oxygens_on_Si": 0.42, "share_of_its_oxygens_on_Hf": 0.33}, "Y": {"effective_coordination_number": 5.1, "oxygen_bond_angstrom": 2.248, "share_of_its_oxygens_on_Si": 0.5, "share_of_its_oxygens_on_Hf": 0.44}}, "Si_O_Si_bridges": 42, "oxygens_on_one_Si": 12, "O_O_bonds": 0}, "structure_from_the_learned_potentials": {"cell_angstrom": [10.5, 10.5, 29.0], "elements": "Si O Si Si Si O O O O Si O O Si O O O O O Si O O Si O O Si Si O Si O Si O O O O Si O O Si O Si O O O Si Si O Si Si Si O Si O O O Si O O O O O O O O Si O O O O O Si O O O Hf Hf Hf Hf Hf Hf O Hf O Hf O O O O O Hf Hf O O O O Hf O O O Hf O O O O O Hf O O O O Hf Hf Hf Hf O O O O O O O O Hf O Hf O O O Hf O O O O Hf O O O O Hf O Hf O O Hf O O B O Y Y Y O O O O Y O B O B O O O O B", "tags": "11110110001110111110001100100110001001000111100100111100011001000011011112122121111121212221122221111212121121221211221111211221112211222222122211111111111111111111", "positions_angstrom": [[0.453, 8.02, 11.383], [0.293, 9.513, 12.057], [6.714, 7.929, 11.586], [2.71, 7.97, 9.311], [8.864, 7.868, 6.364], [1.48, 0.713, 13.837], [3.582, 1.692, 13.157], [5.533, 2.681, 6.702], [7.373, 4.471, 6.062], [2.384, 2.802, 8.917], [6.907, 7.596, 14.253], [9.148, 3.453, 10.249], [4.643, 5.709, 11.799], [10.433, 10.126, 8.592], [3.484, 9.41, 9.414], [8.35, 0.701, 9.89], [9.75, 7.824, 10.265], [3.28, 1.646, 9.715], [8.397, 7.388, 9.429], [9.747, 3.645, 5.413], [7.304, 3.575, 8.506], [9.928, 2.061, 5.793], [5.234, 7.281, 11.801], [0.586, 6.824, 12.508], [4.35, 5.27, 8.822], [6.373, 3.944, 7.212], [1.92, 7.905, 10.712], [0.784, 9.171, 7.58], [3.167, 4.187, 8.702], [1.642, 4.508, 15.501], [0.686, 4.446, 11.525], [6.188, 0.344, 5.683], [8.029, 0.079, 7.528], [1.421, 7.861, 8.266], [0.102, 3.12, 10.875], [2.064, 2.247, 7.454], [4.922, 0.519, 8.035], [7.097, 0.452, 10.986], [10.311, 8.581, 6.443], [8.949, 4.845, 6.194], [3.718, 6.763, 8.901], [1.443, 4.554, 13.879], [7.804, 6.922, 12.264], [8.576, 4.398, 9.075], [4.256, 0.349, 9.462], [1.906, 10.106, 6.897], [2.13, 1.106, 6.32], [0.252, 0.498, 12.739], [5.07, 1.144, 6.535], [5.334, 5.141, 7.553], [5.631, 7.779, 15.256], [5.66, 9.414, 15.307], [7.082, 9.521, 12.002], [8.185, 5.814, 9.694], [7.746, 10.481, 5.922], [3.649, 1.097, 5.737], [9.071, 6.394, 5.689], [5.006, 5.093, 10.298], [5.326, 4.727, 12.845], [9.815, 1.931, 7.422], [0.899, 1.515, 5.322], [5.555, 0.384, 10.438], [9.45, 4.824, 7.751], [9.256, 0.728, 8.361], [8.181, 7.773, 7.849], [7.981, 8.925, 5.483], [3.008, 5.713, 12.022], [0.204, 1.741, 11.698], [8.751, 1.072, 5.205], [1.482, 5.434, 12.518], [7.058, 8.074, 10.016], [0.959, 2.903, 9.553], [1.969, 1.212, 20.089], [7.056, 9.156, 23.366], [8.735, 7.497, 18.344], [8.806, 6.572, 22.267], [5.303, 1.32, 22.264], [3.35, 5.246, 19.604], [5.303, 6.57, 22.268], [1.852, 9.356, 19.07], [7.238, 4.856, 19.586], [6.832, 0.686, 17.902], [8.283, 2.163, 18.236], [0.343, 5.161, 16.14], [1.802, 10.451, 23.735], [6.708, 3.254, 18.68], [0.058, 5.164, 21.787], [0.17, 6.619, 18.264], [0.055, 9.159, 23.366], [1.803, 6.57, 22.271], [0.051, 10.413, 21.782], [1.552, 3.913, 19.531], [1.745, 6.349, 20.269], [3.552, 10.408, 21.78], [0.055, 3.907, 23.368], [7.055, 2.433, 21.976], [1.802, 2.757, 23.792], [9.072, 7.837, 16.394], [1.58, 7.916, 17.657], [0.431, 9.371, 16.544], [8.776, 6.34, 20.17], [8.806, 8.008, 23.793], [2.368, 7.56, 15.89], [5.303, 10.449, 23.737], [6.799, 10.245, 19.696], [0.055, 7.689, 21.976], [0.178, 1.428, 18.064], [8.898, 2.716, 16.404], [8.802, 10.45, 23.741], [3.639, 10.39, 19.562], [8.805, 1.321, 22.266], [3.555, 9.156, 23.365], [0.195, 0.103, 19.598], [1.804, 8.01, 23.795], [5.3, 1.032, 20.186], [3.282, 6.834, 18.327], [7.056, 10.406, 21.781], [3.553, 7.683, 21.979], [5.069, 8.992, 20.087], [7.058, 8.451, 18.767], [4.306, 7.073, 14.642], [4.932, 0.468, 16.454], [0.054, 2.441, 21.973], [2.218, 2.57, 18.173], [4.342, 9.386, 17.716], [7.055, 7.683, 21.977], [8.801, 5.199, 23.738], [5.152, 7.687, 18.471], [8.681, 0.966, 20.002], [9.105, 3.799, 19.376], [5.304, 2.757, 23.79], [3.55, 5.156, 21.785], [0.071, 5.206, 19.73], [3.69, 3.882, 18.276], [7.052, 5.157, 21.782], [3.553, 2.434, 21.977], [5.302, 5.198, 23.74], [3.553, 3.905, 23.368], [8.806, 2.758, 23.794], [1.801, 1.322, 22.262], [6.079, 1.512, 15.059], [5.304, 8.008, 23.791], [7.054, 3.905, 23.366], [1.804, 5.2, 23.747], [9.508, 0.664, 13.738], [9.595, 9.099, 16.272], [9.635, 9.067, 19.118], [8.779, 4.917, 16.051], [0.054, 1.146, 15.789], [7.429, 10.471, 14.196], [5.826, 7.128, 16.695], [8.046, 5.468, 14.165], [3.064, 5.299, 15.673], [8.806, 10.172, 15.967], [5.469, 2.651, 13.257], [5.36, 6.0, 19.88], [7.605, 6.568, 13.584], [3.315, 0.644, 15.298], [2.869, 1.025, 14.064], [7.068, 1.478, 12.244], [7.772, 5.717, 17.865], [3.65, 1.217, 17.964], [1.706, 2.981, 16.172], [3.241, 6.647, 15.419]]}, "structure_after_r2SCAN": {"cell_angstrom": [10.5, 10.5, 29.0], "elements": "Si O Si Si Si O O O O Si O O Si O O O O O Si O O Si O O Si Si O Si O Si O O O O Si O O Si O Si O O O Si Si O Si Si Si O Si O O O Si O O O O O O O O Si O O O O O Si O O O Hf Hf Hf Hf Hf Hf O Hf O Hf O O O O O Hf Hf O O O O Hf O O O Hf O O O O O Hf O O O O Hf Hf Hf Hf O O O O O O O O Hf O Hf O O O Hf O O O O Hf O O O O Hf O Hf O O Hf O O B O Y Y Y O O O O Y O B O B O O O O B", "tags": "11110110001110111110001100100110001001000111100100111100011001000011011112122121111121212221122221111212121121221211221111211221112211222222122211111111111111111111", "positions_angstrom": [[0.457, 8.148, 11.372], [0.344, 9.662, 12.017], [6.696, 8.08, 11.563], [2.721, 7.987, 9.3], [8.864, 7.868, 6.364], [1.546, 0.909, 13.821], [3.651, 1.851, 13.071], [5.533, 2.681, 6.702], [7.373, 4.471, 6.062], [2.384, 2.802, 8.917], [6.906, 7.974, 14.261], [9.151, 3.534, 10.267], [4.642, 5.853, 11.771], [10.433, 10.126, 8.592], [3.52, 9.415, 9.415], [8.367, 0.776, 9.869], [9.739, 7.911, 10.275], [3.264, 1.646, 9.716], [8.398, 7.437, 9.436], [9.747, 3.645, 5.413], [7.304, 3.575, 8.506], [9.928, 2.061, 5.793], [5.212, 7.426, 11.729], [0.583, 6.966, 12.511], [4.35, 5.27, 8.822], [6.373, 3.944, 7.212], [1.912, 7.988, 10.69], [0.784, 9.171, 7.58], [3.167, 4.187, 8.702], [1.635, 4.878, 15.431], [0.713, 4.605, 11.439], [6.188, 0.344, 5.683], [8.029, 0.079, 7.528], [1.421, 7.861, 8.266], [0.124, 3.241, 10.862], [2.064, 2.247, 7.454], [4.922, 0.519, 8.035], [7.11, 0.561, 10.962], [10.311, 8.581, 6.443], [8.949, 4.845, 6.194], [3.718, 6.763, 8.901], [1.456, 4.7, 13.817], [7.757, 7.097, 12.308], [8.561, 4.439, 9.075], [4.26, 0.368, 9.463], [1.906, 10.106, 6.897], [2.13, 1.106, 6.32], [0.316, 0.634, 12.744], [5.07, 1.144, 6.535], [5.334, 5.141, 7.553], [5.623, 8.172, 15.264], [5.656, 9.803, 15.319], [7.094, 9.659, 11.971], [8.174, 5.862, 9.697], [7.746, 10.481, 5.922], [3.649, 1.097, 5.737], [9.071, 6.394, 5.689], [5.008, 5.136, 10.308], [5.327, 4.943, 12.873], [9.815, 1.931, 7.422], [0.899, 1.515, 5.322], [5.565, 0.476, 10.426], [9.45, 4.824, 7.751], [9.256, 0.728, 8.361], [8.181, 7.773, 7.849], [7.981, 8.925, 5.483], [3.011, 5.868, 11.974], [0.231, 1.9, 11.735], [8.751, 1.072, 5.205], [1.487, 5.584, 12.46], [7.072, 8.159, 10.001], [0.96, 2.948, 9.544], [1.986, 1.669, 20.097], [7.061, 9.613, 23.38], [8.738, 7.936, 18.37], [8.811, 7.029, 22.281], [5.309, 1.777, 22.278], [3.348, 5.712, 19.607], [5.309, 7.026, 22.282], [1.89, 9.816, 19.056], [7.242, 5.294, 19.598], [6.828, 1.131, 17.91], [8.305, 2.592, 18.237], [0.344, 5.607, 15.986], [1.808, 10.908, 23.75], [6.733, 3.694, 18.685], [0.064, 5.62, 21.802], [0.163, 6.977, 18.222], [0.06, 9.616, 23.381], [1.809, 7.027, 22.286], [0.057, 10.87, 21.797], [1.575, 4.362, 19.54], [1.734, 6.815, 20.274], [3.558, 10.865, 21.794], [0.06, 4.364, 23.383], [7.061, 2.89, 21.991], [1.808, 3.214, 23.806], [9.06, 8.276, 16.416], [1.556, 8.34, 17.684], [0.437, 9.794, 16.532], [8.797, 6.785, 20.183], [8.811, 8.465, 23.808], [2.394, 7.983, 15.944], [5.309, 10.906, 23.751], [6.789, 10.714, 19.717], [0.061, 8.146, 21.991], [0.206, 1.834, 18.054], [8.943, 3.126, 16.42], [8.808, 10.906, 23.755], [3.65, 10.855, 19.566], [8.811, 1.778, 22.28], [3.56, 9.613, 23.379], [0.23, 0.545, 19.603], [1.81, 8.467, 23.809], [5.302, 1.506, 20.198], [3.29, 7.315, 18.368], [7.062, 10.863, 21.795], [3.559, 8.14, 21.993], [5.071, 9.454, 20.113], [7.088, 8.908, 18.829], [4.299, 7.501, 14.626], [4.98, 0.894, 16.461], [0.059, 2.898, 21.988], [2.252, 3.028, 18.17], [4.398, 9.851, 17.745], [7.061, 8.14, 21.992], [8.807, 5.656, 23.752], [5.174, 8.142, 18.498], [8.697, 1.388, 19.995], [9.125, 4.241, 19.351], [5.31, 3.214, 23.805], [3.556, 5.613, 21.799], [0.084, 5.636, 19.753], [3.681, 4.38, 18.241], [7.057, 5.614, 21.797], [3.559, 2.891, 21.991], [5.308, 5.655, 23.755], [3.558, 4.362, 23.382], [8.811, 3.214, 23.808], [1.807, 1.779, 22.277], [6.154, 1.824, 15.004], [5.31, 8.465, 23.806], [7.06, 4.362, 23.38], [1.81, 5.657, 23.762], [9.57, 0.776, 13.742], [9.589, 9.535, 16.304], [9.756, 9.459, 19.09], [8.786, 5.325, 16.118], [0.071, 1.521, 15.779], [7.455, 10.709, 14.184], [5.809, 7.555, 16.718], [7.915, 5.771, 14.283], [3.026, 5.718, 15.557], [8.794, 10.615, 16.035], [5.522, 2.856, 13.174], [5.372, 6.447, 19.89], [7.544, 6.862, 13.649], [3.339, 1.086, 15.323], [2.918, 1.286, 14.035], [7.102, 1.618, 12.197], [7.745, 6.182, 17.899], [3.69, 1.687, 17.965], [1.707, 3.402, 16.194], [3.224, 7.073, 15.392]]}, "run_times": ["melt and quench of 2 cells with the learned potential PET-MAD, 64 runs (164 atoms): 2,114 to 5,485 s each on 4 vCPUs (AMD EPYC, Intel Xeon).", "r²SCAN relaxation, 128 runs (164 atoms): 118 to 1,173 s each on 16 vCPUs (AMD EPYC, Intel Xeon).", "HSE06 single point, 4 runs (164 atoms): 602 to 1,145 s each on 16 vCPUs (Intel Xeon)."]}